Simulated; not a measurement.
{"formula": "Zn3(AsO4)2·4H2O", "space_group": "P-1", "property": "electric field gradients and quadrupole couplings", "method": {"name": "r²SCAN", "program": "dft", "known_error": "In our tests on 74 crystals, 83 quadrupole couplings of various elements lay typically 10% from the measured ones, and within 25% four times in five, though small ones can be far off."}, "notes": ["The gradients are for atoms at rest. Vzz is the tensor's principal value of largest size. A coupling is the size of eQVzz/h, for the isotope's tabulated quadrupole moment Q (Stone, IAEA, INDC(NDS)-0833, 2021). A site's number counts its element's sites in the structure's order.", "Our tests had no ²H. Where water or a CH₃, NH₃ or NH₄ group turns, a measured coupling is an average, and can be far smaller.", "The remaining notes are on the crystal's structure and ground state.", "The gap in r²SCAN is typically 20 to 30% too narrow, by our tests."], "caution": "Some of these results are doubtful; see the notes after them.", "values": {"sites": {"Zn1": {"Vzz_1e21_V_per_m2": 3.23, "asymmetry": 1.0, "isotope": "67Zn", "quadrupole_coupling_size_MHz": 9.53, "highest_NQR_line_MHz": 2.52}, "Zn2": {"Vzz_1e21_V_per_m2": 2.41, "asymmetry": 0.78, "isotope": "67Zn", "quadrupole_coupling_size_MHz": 7.11, "highest_NQR_line_MHz": 1.95}, "H1": {"Vzz_1e21_V_per_m2": 3.49, "asymmetry": 0.08, "isotope": "2H", "quadrupole_coupling_size_MHz": 0.241, "highest_NQR_line_MHz": 0.186}, "H2": {"Vzz_1e21_V_per_m2": 3.12, "asymmetry": 0.16, "isotope": "2H", "quadrupole_coupling_size_MHz": 0.215, "highest_NQR_line_MHz": 0.17}, "H3": {"Vzz_1e21_V_per_m2": 3.25, "asymmetry": 0.08, "isotope": "2H", "quadrupole_coupling_size_MHz": 0.224, "highest_NQR_line_MHz": 0.173}, "H4": {"Vzz_1e21_V_per_m2": 3.45, "asymmetry": 0.12, "isotope": "2H", "quadrupole_coupling_size_MHz": 0.238, "highest_NQR_line_MHz": 0.186}, "As": {"Vzz_1e21_V_per_m2": 3.74, "asymmetry": 0.44, "Vzz_axis": "at 72° to its shortest bond (to O)", "isotope": "75As", "quadrupole_coupling_size_MHz": 28.1, "highest_NQR_line_MHz": 14.5}, "O1": {"Vzz_1e21_V_per_m2": 13.2, "asymmetry": 0.5, "isotope": "17O", "quadrupole_coupling_size_MHz": 8.16, "highest_NQR_line_MHz": 2.34}, "O2": {"Vzz_1e21_V_per_m2": 11.8, "asymmetry": 0.74, "isotope": "17O", "quadrupole_coupling_size_MHz": 7.28, "highest_NQR_line_MHz": 2.01}, "O3": {"Vzz_1e21_V_per_m2": -12.9, "asymmetry": 0.72, "isotope": "17O", "quadrupole_coupling_size_MHz": 7.99, "highest_NQR_line_MHz": 2.21}, "O4": {"Vzz_1e21_V_per_m2": 12.9, "asymmetry": 0.47, "isotope": "17O", "quadrupole_coupling_size_MHz": 8.0, "highest_NQR_line_MHz": 2.31}, "O5": {"Vzz_1e21_V_per_m2": -11.3, "asymmetry": 0.94, "isotope": "17O", "quadrupole_coupling_size_MHz": 7.02, "highest_NQR_line_MHz": 1.88}, "O6": {"Vzz_1e21_V_per_m2": 12.7, "asymmetry": 0.47, "isotope": "17O", "quadrupole_coupling_size_MHz": 7.86, "highest_NQR_line_MHz": 2.27}}}, "structure": {"cell": {"a": 5.412, "b": 5.945, "c": 7.604, "alpha": 92.82, "beta": 94.98, "gamma": 90.96}, "sites": [["Zn", "1a", 0, 0, 0], ["Zn", "2i", 0.3133, 0.2407, 0.3979], ["H", "2i", 0.2462, 0.3949, 0.0312], ["H", "2i", 0.2481, 0.7692, 0.7734], ["H", "2i", 0.264, 0.3005, 0.8342], ["H", "2i", 0.3972, 0.7716, 0.9605], ["As", "2i", 0.164, 0.7391, 0.3696], ["O", "2i", 0.1395, 0.3052, 0.6065], ["O", "2i", 0.1894, 0.9732, 0.2486], ["O", "2i", 0.2291, 0.7617, 0.901], ["O", "2i", 0.2778, 0.5147, 0.2622], ["O", "2i", 0.2747, 0.2587, 0.9583], ["O", "2i", 0.33, 0.8031, 0.5645]], "relaxed_in": "r²SCAN", "starting_structure": "a calculated one from the Materials Project"}, "ground_state": {"method": "r²SCAN", "program": "dft", "energy_above_hull_meV_per_atom": 0, "magnetic_order": "none"}, "notes_on_the_results": {"notes": ["By Löwdin's projections, As's p orbital along the axis of Vzz holds 0.66 electrons, and the two across it 0.67 each on average. These counts move charge from anions to cations, so they compare only between sites with like neighbours, and to about 0.03 electron. In our tests an imbalance of under 0.2 electron followed the gradient poorly.", "Where the asymmetry is near 1, Vzz's sign and axis say little."]}, "run_times": {"this_property": ["r²SCAN single point with electric field gradients (25 atoms, 160 k-points): 13 s on 16 vCPUs (AMD EPYC).", "r²SCAN single point (25 atoms, 160 k-points): 21 s on 16 vCPUs (AMD EPYC).", "Together these used 9.1 vCPU-minutes."]}}